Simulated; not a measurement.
{"formula": "InP", "space_group": "P6_3mc", "property": "point defect", "of": {"defect": "P on In's site"}, "method": {"name": "DD-RSH-CAM supercell at one k-point, with the atoms held where r²SCAN+rVV10 left them after a search in PBEsol, and corrected for its size", "program": "VASP 6.6.1, with our DFT code for the band gap and the permittivities, and pydefect 0.10.1 for the correction", "known_error": "This sort of defect wasn't checked systematically, but donors' levels deeper than 0.1 eV were 0.4 eV from measured ones on average, and anion vacancies' 0.2 eV."}, "notes": ["Charges from +2 to −2 were calculated, in a supercell of 48 atoms whose images lie 10.8 Å apart. There, at one mean-value k-point, away from Γ, VASP relaxed 16 defect structures with PBEsol, and then, with r²SCAN+rVV10, the best at each charge that the defect held. A relaxation stops, often at its first step in the second functional, once it is predicted to gain under 4 meV more in the first or 8 meV in the second, and that gain is counted. One that runs out of steps may have up to 50 meV left. The size correction (after Kumagai and Oba) uses a static permittivity of 11.8 to 12.5 by axis.", "Only the nearest neighbours are listed, so longer bonds may be left out.", "The remaining notes are on the crystal's structure and ground state.", "The gap in r²SCAN+rVV10 is typically 20 to 30% too narrow, by our tests."], "caution": "Some of these results are doubtful; see the notes after them.", "values": {"host_band_gap_eV": 1.54, "stable_charges": [2, 1, 0], "transition_levels": [{"charges": "+2/+1", "above_valence_band_eV": 0.97, "below_conduction_band_eV": 0.57}, {"charges": "+1/0", "above_valence_band_eV": 1.01, "below_conduction_band_eV": 0.53}]}, "structure": {"cell": {"a": 4.155, "c": 6.82}, "sites": [["In", "2b", "1/3", "2/3", 0], ["P", "2b", "1/3", "2/3", 0.3745]], "relaxed_in": "r²SCAN+rVV10", "starting_structure": "a calculated one from the Open Quantum Materials Database"}, "ground_state": {"method": "r²SCAN+rVV10", "program": "our DFT code", "energy_above_hull_meV_per_atom": 0, "magnetic_order": "none"}, "notes_on_the_results": {"notes": ["VASP then ran DD-RSH-CAM on five of the defect's structures and on the perfect cell, with the atoms held. Those are the states that were stable in r²SCAN or might become so, and the hybrid hasn't tested any other charge. The valence-band top is the perfect cell's highest level, moved by r²SCAN's step from its k-point to the true top, and the gap of 1.5 eV is DD-RSH-CAM's by our DFT code. DD-RSH-CAM's share of exact exchange falls from 100% at short range to 11% at long range, which is the inverse of the crystal's electronic permittivity, and is half way between at 0.4 Å.", "As the Fermi level rises through the gap, the defect's charge goes from +2 to +1, then 0. (+2/+1) lies 0.97 eV above the valence-band top and 0.57 eV below the conduction-band bottom. (+1/0) lies 1.01 eV above the valence-band top and 0.53 eV below the conduction-band bottom. No negative state was found to be stable in the gap (though the crossing (0/−1) lies only 0.32 eV inside the conduction band).", "Counting from the valence-band top, the study from r²SCAN+rVV10's energies, in HSE06's gap of 1.5 eV, has (+2/+1) at 0.71 eV; (+1/0) unsettled at 0.93 eV. That puts (+2/+1) 0.77 eV below HSE06's conduction-band bottom. That study's energy at a charge of +1 isn't plain r²SCAN's, whose self-interaction tends to spread a carrier. The trapped electron's energy is taken from its orbital, as calculated in the same structure without that carrier. Not all of that study's levels are settled.", "At a charge of +2, it has 4 P at 2.24 to 2.27 Å, where In had 4 P at 2.55 Å. At a charge of +1, with one unpaired electron and 53% of the atoms' spin on two P, it has 4 P at 2.28 to 2.53 Å, where In had 4 P at 2.55 Å. At a charge of 0, it has 3 P at 2.22 to 2.26 Å, where In had 4 P at 2.55 Å (of which 1 P is now 3.64 Å away), and lies 1.4 Å off the site.", "With self-interaction taken out, the study in r²SCAN traps an electron 0.77 eV from the conduction-band bottom, at a charge of +1. Methods can differ by half an eV or more on such a carrier, even on one structure.", "The charge +1 is stable by only 0.02 eV, which is within this method's error, so it may not be stable at all.", "Another form of this crystal is 5 meV per atom lower, so this one may be unstable to a distortion that this supercell can't hold."]}, "run_times": {"this_property": ["Our DFT code, r²SCAN DFPT permittivity and Born charges with their ground state (4 atoms, 320 k-points, 847-point k-mesh for the density and further k-points of its own for the field's response): 66 s on 4 vCPUs (AMD EPYC).", "Our DFT code, RPA@r²SCAN dielectric matrix at one q-point with its ground state (4 atoms, 2×2×2 k-mesh, 915 empty bands, 150 eV screening cutoff): 6 s on 16 vCPUs (AMD EPYC).", "Our DFT code, DD-RSH-CAM single point (4 atoms, 196 k-points): 14 s on 16 vCPUs (AMD EPYC).", "Our DFT code, r²SCAN single point, 2 runs (4 atoms): 5 s (144 k-points) and 6 s (486 k-points) on 4 vCPUs (AMD EPYC).", "Our DFT code, r²SCAN single point with band energies, 3 runs (4 atoms): from 6 s (245 k-points, bands at 4 k-points) to 9 s (144 k-points, bands at 3 k-points) on 4 vCPUs, summing to 23 s.", "Our DFT code, HSE06 single point (4 atoms, 196 k-points): 13 s on 16 vCPUs (AMD EPYC).", "Our DFT code, r²SCAN DFPT Γ-point phonons, permittivity and Born charges with their ground state (4 atoms, 320 k-points, 847-point k-mesh for the density and further k-points of its own for the field's response): 73 s on 4 vCPUs (AMD EPYC).", "pydefect, finite-size charge corrections, 27 runs: 2 to 4 s each on 4 vCPUs, summing to 65 s.", "Its runs, timed or not, include those on the perfect crystal, and the semilocal search for the defect's structures."]}}